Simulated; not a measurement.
{"formula": "MnRh2Cu", "space_group": "P4/mmm", "property": "electric field gradients and quadrupole couplings", "method": {"name": "r²SCAN", "program": "dft", "known_error": "In our tests on 74 crystals, none a known magnet or with a U, 83 quadrupole couplings lay typically 10% from the measured ones, but small ones can be far off, and in four salts with nearly degenerate d orbitals Fe's Mössbauer splittings were mostly 1.6 to 3 times too large."}, "notes": ["The gradients are for atoms at rest. Vzz is the tensor's principal value of largest size. A coupling is the size of eQVzz/h, for the isotope's tabulated quadrupole moment Q (Stone, IAEA, INDC(NDS)-0833, 2021).", "The gradients are those of the magnetic state, whose order, uneven filling of the orbitals or slight distortion can give a site a gradient or an asymmetry that the structure's symmetry forbids. Where it makes a site's atoms differ, the largest is given. An NQR line leaves out the hyperfine field of that order, which would split it.", "The remaining notes are on the crystal's structure and ground state.", "r²SCAN can give a metal moments that are too large, or that the real one lacks, and can choose the wrong order."], "caution": "Some of these results are doubtful; see the notes after them.", "values": {"sites": {"Mn": {"Vzz_1e21_V_per_m2": -0.61, "asymmetry": 0.0, "isotope": "55Mn", "quadrupole_coupling_size_MHz": 4.87, "highest_NQR_line_MHz": 1.46}, "Rh": {"Vzz_1e21_V_per_m2": -2.36, "asymmetry": 0.24}, "Cu": {"Vzz_1e21_V_per_m2": -0.94, "asymmetry": 0.0, "Vzz_axis": "along c", "isotope": "63Cu", "quadrupole_coupling_size_MHz": 5.02, "highest_NQR_line_MHz": 2.51}}}, "structure": {"cell": {"a": 3.849, "c": 3.553}, "sites": [["Mn", "1a", 0, 0, 0], ["Rh", "2e", 0, 0.5, 0.5], ["Cu", "1c", 0.5, 0.5, 0]], "relaxed_in": "r²SCAN", "starting_structure": "a calculated one from the Alexandria database"}, "ground_state": {"method": "r²SCAN", "program": "dft", "energy_above_hull_meV_per_atom": 70, "magnetic_order": "ferromagnetic"}, "notes_on_the_results": {"notes": ["By Löwdin's projections, Cu's d orbitals hold 9.67 electrons, and dxy + dx²−y² − (dxz + dyz)/2 − dz² is +0.01, with z along the axis of Vzz. These counts move charge from anions to cations, so they compare only between sites with like neighbours, and to about 0.03 electron. A positive imbalance makes Vzz more positive, but uneven p orbitals, which aren't counted, often outweigh it.", "At Mn and Rh, a coarser mesh of k-points may change the gradient by up to a quarter, or by 0.04 × 10²¹ V/m² where it is small.", "The remaining notes are on the crystal's structure and ground state.", "Another structure of this formula, one built by analogy with a form of VRh₂Cu, in space group Fm-3m, lies 7 meV per atom below the crystal."]}, "run_times": {"this_property": ["r²SCAN single point with electric field gradients, 2 runs (4 atoms, spin-polarised): 59 s (7,200 k-points) and 68 s (18,522 k-points) on 16 vCPUs (AMD EPYC).", "r²SCAN single point (4 atoms, 3,744 k-points, spin-polarised): 2.0 min on 4 vCPUs (Intel Xeon).", "Together these used 42 vCPU-minutes."]}}